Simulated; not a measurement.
{"material": "ScRu on β-Ga₂O₃(001)", "family": "contacts to zinc oxide and gallium oxide", "design": {"semiconductor": "beta-Ga2O3", "face": "(001)", "contact": "ScRu"}, "name": "ScRu on β-Ga₂O₃(001)", "semiconductor": "beta-Ga2O3", "semiconductor_face": "(001)", "contact": "ScRu", "contact_structure": "relaxed from COD 1523180", "contact_space_group": "Pm-3m", "spin": "none, so any magnetic order is left out", "terminating_element": null, "segregated_element": null, "method": "Periodic cells of alternating semiconductor and contact, each with two interfaces and its own orientation of the contact, which takes the strain. The learned potential PET-MAD chose each cell's endings and arrangement. The DFT code then relaxed all but the semiconductor's middle in r²SCAN (PAW, 480 eV). A barrier joins r²SCAN's Fermi level to the bulk's HSE06 band edges through the electrostatic potential in that middle. It and the interface energy are means of the cell's two interfaces. The interface energy is against the bulk semiconductor and the strained contact, whose strain energy is the learned potential's, at the chemical potentials given, which are in the middle of any range that is left free, and against the pure element for any added atoms. That with no reservoir has each cell at the potentials that favour it least, of those that the two crystals allow. A relaxation has settled once its forces are under 0.12 eV/Å and the next step promises under 0.03 eV, or once they are under 0.35 eV/Å and two steps have gained under 0.03 eV.", "check_against_measurements": {"summary": "This method failed its comparison with measurements on such contacts. Against published electron barriers of 28 contacts on ZnO and β-Ga₂O₃, it was 0.57 eV off (root mean square), and 0.28 eV too low on average. The difference between two contacts was 0.75 eV off, which is worse than the 0.25 eV of predicting none, as it makes barriers vary with the metal far more than measured ones do. Compounds and interface energies are unchecked. That comparison came before the search was made to favour stoichiometric faces, and a rerun of most of its cases was still worse than predicting none. The calculated gaps of ZnO and β-Ga₂O₃ are only 2.50 and 4.19 eV, against a measured 3.35 (as quoted in Allen's thesis, University of Canterbury, 2008) and 4.88 (as quoted by Mock et al., Physical Review B 96, 245205, 2017), so hole barriers are probably too low. So these values are this method's, and aren't known to be a real contact's.", "properties": {}}, "notes": ["every interface is clean and at 0 K; the search lets the outer 3 to 4 Å of each crystal mix, which for a reactive metal can take up most or all of the contact, as that may be only 11 Å thick", "the search is short and can miss the lowest arrangement, and the barriers have no image lowering or band bending", "the k-mesh is shifted to leave out the zone's centre, so states at a band's very edge aren't sampled; a negative barrier means that the Fermi level lies in the band, and its size is rough", "in choosing the cells, any more or less O than a stoichiometric face has was priced at whichever end of the semiconductor's range of chemical potentials favours it least"], "caution": "Some of these results are doubtful; see the notes after them.", "electron_barrier_eV": -0.07, "hole_barrier_eV": 4.26, "hse06_band_gap_eV": 4.19, "interface_energy_J_per_m2": -2.61, "interface_energy_with_no_reservoir_J_per_m2": -0.86, "values_are": "means over the cells", "cells_without_a_result": 0, "barrier_standard_error_eV": 0.19, "barrier_standard_error_is": "from the 0.27 eV by which such a contact's cells usually scatter", "chemical_potentials_against_the_elements_eV": {"Ga": -2.61, "O": -1.74, "Sc": -0.58, "Ru": -0.58}, "cells": [{"contact_face": "(100)", "contact_strains_percent": [-4.0, -4.9], "area_angstrom2": 74.5, "formula": "Ga64O107Ru32Sc40", "electron_barrier_eV": -0.1, "hole_barrier_eV": 4.29, "interface_energy_J_per_m2": -3.69, "rough_electron_barriers_at_the_semiconductors_upper_and_lower_faces_from_the_field_in_its_middle_eV": [0.03, -0.23], "k_mesh": [4, 2, 1], "largest_force_eV_per_angstrom": 0.059, "relaxation_settled": true, "thickest_mixed_layer_angstrom": 0.1, "contact_atoms": 72, "contact_atoms_over_3.6_angstrom_from_the_semiconductors": 44, "structure_from_the_learned_potential": {"lattice_angstrom": [[-6.077, 0.0, 0.0], [0.0, -12.256, 0.0], [2.835, 1.783, 38.727]], "species": ["Sc", "Sc", "Sc", "Sc", "Sc", "Sc", "Sc", "Sc", "Ru", "Ru", "Ru", "Ru", "Ru", "Ru", "Ru", "Ru", "Sc", "Sc", "Sc", "Sc", "Sc", "Sc", "Sc", "Sc", "O", "O", "O", "O", "O", "O", "O", "O", "O", "O", "O", "O", "Ga", "Ga", "Ga", "O", "Ga", "Ga", "Ga", "Ga", "Ga", "O", "O", "O", "O", "O", "O", "O", "O", "Ga", "Ga", "Ga", "Ga", "O", "O", "O", "O", "Ga", "Ga", "Ga", "Ga", "O", "O", "O", "O", "O", "O", "O", "O", "Ga", "Ga", "Ga", "Ga", "O", "O", "O", "O", "Ga", "Ga", "Ga", "Ga", "O", "O", "O", "O", "O", "O", "O", "O", "Ga", "Ga", "Ga", "Ga", "O", "O", "O", "O", "Ga", "Ga", "Ga", "Ga", "O", "O", "O", "O", "O", "O", "O", "O", "Ga", "Ga", "Ga", "Ga", "O", "O", "O", "O", "Ga", "Ga", "Ga", "Ga", "O", "O", "O", "O", "O", "O", "O", "O", "Ga", "Ga", "Ga", "Ga", "O", "O", "O", "O", "Ga", "Ga", "Ga", "Ga", "O", "O", "O", "O", "O", "O", "O", "O", "Ga", "Ga", "Ga", "Ga", "O", "O", "O", "O", "Ga", "Ga", "Ga", "Ga", "O", "O", "O", "O", "O", "O", "O", "O", "Ga", "Ga", "Ga", "Ga", "O", "O", "Ga", "Ga", "Ga", "Ga", "O", "O", "O", "O", "O", "O", "O", "O", "O", "O", "O", "O", "Sc", "Sc", "Sc", "Sc", "Sc", "Sc", "Sc", "Sc", "Ru", "Ru", "Ru", "Ru", "Ru", "Ru", "Ru", "Ru", "Sc", "Sc", "Sc", "Sc", "Sc", "Sc", "Sc", "Sc", "Ru", "Ru", "Ru", "Ru", "Ru", "Ru", "Ru", "Ru", "Sc", "Sc", "Sc", "Sc", "Sc", "Sc", "Sc", "Sc", "Ru", "Ru", "Ru", "Ru", "Ru", "Ru", "Ru", "Ru"], "cartesian_positions_angstrom": [[-0.728, -3.797, -16.122], [-3.79, -3.815, -16.117], [-3.687, -6.908, -16.083], [-0.624, -6.887, -16.077], [-0.63, -9.959, -16.046], [-3.813, -0.741, -16.064], [-3.674, -9.966, -16.045], [-0.769, -0.736, -16.062], [-2.21, -5.355, -14.586], [-5.355, -2.27, -14.457], [-2.341, -2.268, -14.454], [-2.094, -8.42, -14.414], [-5.132, -8.412, -14.4], [-5.233, -5.357, -14.314], [-2.246, -11.494, -14.286], [-5.286, -11.49, -14.284], [-0.874, -3.743, -12.85], [-3.866, -3.867, -12.78], [-0.443, -9.905, -12.736], [-3.488, -9.961, -12.722], [-4.069, -0.761, -12.607], [-1.03, -0.715, -12.596], [-0.494, -6.748, -12.594], [-3.484, -6.869, -12.589], [-2.176, -5.254, -12.506], [-4.918, -8.403, -12.017], [-1.862, -8.418, -12.01], [-5.631, -2.311, -11.947], [-2.596, -2.265, -11.919], [-4.496, -12.138, -10.776], [-1.46, -12.128, -10.762], [-0.029, -6.215, -10.657], [-3.14, -6.442, -10.541], [-3.22, -9.882, -10.199], [-0.173, -9.877, -10.198], [-4.297, -3.894, -10.191], [-4.752, -8.787, -10.137], [-1.724, -8.802, -10.128], [-5.804, -2.815, -10.102], [-1.279, -3.862, -10.1], [-2.77, -2.788, -10.095], [-6.042, -11.814, -9.595], [-3.011, -11.818, -9.592], [-1.547, -5.782, -9.545], [-4.578, -5.786, -9.497], [-6.013, -1.463, -8.888], [-2.989, -1.456, -8.87], [-1.53, -7.635, -8.751], [-4.628, -7.655, -8.725], [-4.552, -11.626, -8.195], [-1.515, -11.633, -8.191], [-6.061, -5.514, -8.148], [-3.022, -5.515, -8.142], [-4.555, -1.27, -7.426], [-1.516, -1.269, -7.42], [-3.042, -7.42, -7.373], [-0.006, -7.429, -7.365], [-4.557, -3.207, -7.274], [-1.519, -3.199, -7.248], [-3.034, -9.357, -7.212], [-0.004, -9.364, -7.19], [-4.555, -10.327, -6.814], [-0.001, -4.18, -6.824], [-1.52, -10.336, -6.81], [-3.038, -4.177, -6.819], [-4.554, -7.039, -6.26], [-3.042, -0.93, -6.295], [-1.52, -7.041, -6.263], [0.001, -0.931, -6.297], [-4.556, -10.785, -5.058], [-3.04, -4.623, -5.064], [-1.522, -10.79, -5.055], [-0.0, -4.623, -5.066], [-4.557, -7.505, -4.484], [-3.038, -1.377, -4.484], [-1.519, -7.505, -4.484], [0.0, -1.377, -4.484], [-4.557, -2.371, -4.196], [-3.038, -8.498, -4.196], [-1.519, -2.371, -4.196], [0.0, -8.498, -4.196], [-4.557, -4.28, -3.866], [-3.038, -10.408, -3.866], [-1.519, -4.28, -3.866], [0.0, -10.408, -3.866], [-4.557, -6.171, -3.178], [-3.038, -0.043, -3.178], [-1.519, -6.171, -3.178], [0.0, -0.043, -3.178], [-4.557, -10.242, -2.462], [-3.038, -4.115, -2.462], [-1.519, -10.242, -2.462], [0.0, -4.115, -2.462], [-4.557, -12.133, -1.775], [-3.038, -6.005, -1.775], [-1.519, -12.133, -1.775], [0.0, -6.005, -1.775], [-4.557, -1.787, -1.445], [-3.038, -7.915, -1.445], [-1.519, -1.787, -1.445], [0.0, -7.915, -1.445], [-4.557, -8.908, -1.156], [-3.038, -2.78, -1.156], [-1.519, -8.908, -1.156], [0.0, -2.78, -1.156], [-4.557, -5.652, -0.616], [-3.038, -11.78, -0.616], [-1.519, -5.652, -0.616], [0.0, -11.78, -0.616], [-4.557, -9.376, 0.616], [-3.038, -3.248, 0.616], [-1.519, -9.376, 0.616], [0.0, -3.248, 0.616], [-4.557, -6.119, 1.156], [-3.038, -12.247, 1.156], [-1.519, -6.119, 1.156], [0.0, -12.247, 1.156], [-4.557, -0.985, 1.445], [-3.038, -7.113, 1.445], [-1.519, -0.985, 1.445], [0.0, -7.113, 1.445], [-4.557, -2.894, 1.775], [-3.038, -9.022, 1.775], [-1.519, -2.894, 1.775], [0.0, -9.022, 1.775], [-4.557, -4.785, 2.462], [-3.038, -10.913, 2.462], [-1.519, -4.785, 2.462], [0.0, -10.913, 2.462], [-4.557, -8.857, 3.178], [-3.038, -2.729, 3.178], [-1.519, -8.857, 3.178], [0.0, -2.729, 3.178], [-4.557, -10.747, 3.866], [-3.038, -4.619, 3.866], [-1.519, -10.747, 3.866], [0.0, -4.619, 3.866], [-4.557, -0.401, 4.196], [-3.038, -6.529, 4.196], [-1.519, -0.401, 4.196], [0.0, -6.529, 4.196], [-4.557, -7.522, 4.484], [-3.038, -1.394, 4.484], [-1.519, -7.522, 4.484], [0.0, -1.394, 4.484], [-4.557, -4.284, 5.065], [-3.037, -10.357, 5.051], [-1.519, -4.284, 5.065], [0.001, -10.357, 5.051], [-4.56, -7.97, 6.304], [-3.037, -1.865, 6.252], [-1.522, -7.971, 6.303], [0.0, -1.864, 6.253], [-1.521, -4.723, 6.823], [-4.56, -4.722, 6.823], [-3.035, -10.812, 6.808], [-6.073, -10.811, 6.808], [-1.515, -11.779, 7.176], [-4.554, -11.78, 7.176], [-0.003, -5.7, 7.261], [-3.041, -5.7, 7.262], [-4.548, -1.456, 7.356], [-1.51, -1.456, 7.356], [-0.008, -7.632, 7.437], [-3.047, -7.632, 7.437], [-1.538, -3.38, 8.135], [-4.578, -3.379, 8.136], [-3.052, -9.534, 8.211], [-0.014, -9.534, 8.211], [-2.989, -1.228, 8.694], [-6.026, -1.228, 8.694], [-1.594, -7.446, 8.9], [-4.632, -7.446, 8.899], [-3.004, -3.093, 9.495], [-6.043, -3.093, 9.496], [-1.569, -9.363, 9.613], [-4.608, -9.362, 9.613], [-3.33, -5.004, 10.126], [-0.292, -5.004, 10.124], [-1.832, -6.084, 10.098], [-4.871, -6.084, 10.098], [-2.845, -0.166, 10.16], [-5.883, -0.166, 10.159], [-4.389, -11.321, 10.252], [-1.35, -11.321, 10.252], [-1.42, -2.442, 10.541], [-4.457, -2.441, 10.54], [-0.083, -9.05, 10.792], [-3.121, -9.05, 10.792], [-2.015, -6.629, 11.935], [-5.053, -6.629, 11.935], [-2.704, -0.537, 12.063], [-5.742, -0.537, 12.062], [-2.497, -3.645, 12.551], [-5.535, -3.646, 12.546], [-4.111, -2.129, 12.59], [-1.072, -2.129, 12.59], [-3.575, -8.172, 12.609], [-0.536, -8.172, 12.609], [-1.095, -11.254, 12.747], [-4.134, -11.254, 12.747], [-0.85, -5.1, 12.875], [-3.888, -5.1, 12.875], [-2.371, -9.694, 14.305], [-5.409, -9.694, 14.305], [-2.502, -0.516, 14.448], [-5.54, -0.517, 14.448], [-2.327, -6.666, 14.512], [-5.365, -6.666, 14.512], [-5.458, -3.57, 14.654], [-2.42, -3.571, 14.659], [-0.938, -11.218, 16.077], [-3.976, -11.218, 16.077], [-0.814, -8.195, 16.102], [-3.853, -8.195, 16.101], [-0.925, -2.011, 16.163], [-3.964, -2.011, 16.163], [-0.862, -5.139, 16.204], [-3.901, -5.139, 16.204], [-2.372, -6.667, 17.783], [-2.411, -3.57, 17.753], [-2.447, -0.487, 17.738], [-2.404, -9.703, 17.725], [-5.41, -6.667, 17.784], [-5.449, -3.57, 17.758], [-5.485, -0.487, 17.74], [-5.442, -9.703, 17.726], [-0.865, -5.108, 19.413], [-0.914, -2.037, 19.384], [-0.92, -11.223, 19.375], [-0.862, -8.178, 19.4], [-3.908, -5.106, 19.414], [-3.956, -2.036, 19.384], [-3.959, -11.223, 19.376], [-3.901, -8.178, 19.399], [-2.37, -6.651, 21.053], [-2.411, -3.574, 21.013], [-2.458, -0.487, 21.013], [-2.419, -9.702, 21.043], [-5.405, -6.65, 21.058], [-5.45, -3.576, 21.057], [-5.5, -0.49, 21.02], [-5.457, -9.702, 21.046]]}, "structure_relaxed_in_r2scan": {"lattice_angstrom": [[-6.077, 0.0, 0.0], [0.0, -12.256, 0.0], [2.787, 1.75, 38.864]], "species": ["Sc", "Sc", "Sc", "Sc", "Sc", "Sc", "Sc", "Sc", "Ru", "Ru", "Ru", "Ru", "Ru", "Ru", "Ru", "Ru", "Sc", "Sc", "Sc", "Sc", "Sc", "Sc", "Sc", "Sc", "O", "O", "O", "O", "O", "O", "O", "O", "O", "O", "O", "O", "Ga", "Ga", "Ga", "O", "Ga", "Ga", "Ga", "Ga", "Ga", "O", "O", "O", "O", "O", "O", "O", "O", "Ga", "Ga", "Ga", "Ga", "O", "O", "O", "O", "Ga", "Ga", "Ga", "Ga", "O", "O", "O", "O", "O", "O", "O", "O", "Ga", "Ga", "Ga", "Ga", "O", "O", "O", "O", "Ga", "Ga", "Ga", "Ga", "O", "O", "O", "O", "O", "O", "O", "O", "Ga", "Ga", "Ga", "Ga", "O", "O", "O", "O", "Ga", "Ga", "Ga", "Ga", "O", "O", "O", "O", "O", "O", "O", "O", "Ga", "Ga", "Ga", "Ga", "O", "O", "O", "O", "Ga", "Ga", "Ga", "Ga", "O", "O", "O", "O", "O", "O", "O", "O", "Ga", "Ga", "Ga", "Ga", "O", "O", "O", "O", "Ga", "Ga", "Ga", "Ga", "O", "O", "O", "O", "O", "O", "O", "O", "Ga", "Ga", "Ga", "Ga", "O", "O", "O", "O", "Ga", "Ga", "Ga", "Ga", "O", "O", "O", "O", "O", "O", "O", "O", "Ga", "Ga", "Ga", "Ga", "O", "O", "Ga", "Ga", "Ga", "Ga", "O", "O", "O", "O", "O", "O", "O", "O", "O", "O", "O", "O", "Sc", "Sc", "Sc", "Sc", "Sc", "Sc", "Sc", "Sc", "Ru", "Ru", "Ru", "Ru", "Ru", "Ru", "Ru", "Ru", "Sc", "Sc", "Sc", "Sc", "Sc", "Sc", "Sc", "Sc", "Ru", "Ru", "Ru", "Ru", "Ru", "Ru", "Ru", "Ru", "Sc", "Sc", "Sc", "Sc", "Sc", "Sc", "Sc", "Sc", "Ru", "Ru", "Ru", "Ru", "Ru", "Ru", "Ru", "Ru"], "cartesian_positions_angstrom": [[-0.779, -3.752, -16.144], [-3.82, -3.796, -16.114], [-3.625, -6.879, -16.069], [-0.579, -6.838, -16.052], [-0.559, -9.919, -16.041], [-3.865, -0.72, -16.07], [-3.602, -9.942, -16.033], [-0.822, -0.7, -16.064], [-2.194, -5.31, -14.6], [-5.408, -2.236, -14.486], [-2.403, -2.229, -14.468], [-2.022, -8.388, -14.416], [-5.059, -8.368, -14.414], [-5.231, -5.316, -14.342], [-2.222, -11.467, -14.296], [-5.265, -11.46, -14.304], [-0.911, -3.677, -12.906], [-3.891, -3.852, -12.81], [-0.377, -9.847, -12.787], [-3.427, -9.925, -12.761], [-4.131, -0.74, -12.611], [-1.09, -0.671, -12.598], [-0.452, -6.693, -12.624], [-3.423, -6.848, -12.623], [-2.161, -5.222, -12.484], [-4.87, -8.366, -11.988], [-1.82, -8.378, -11.989], [-5.693, -2.274, -11.915], [-2.648, -2.243, -11.899], [-4.486, -12.195, -10.706], [-1.452, -12.185, -10.69], [-0.065, -6.198, -10.628], [-3.166, -6.412, -10.526], [-3.18, -9.89, -10.166], [-0.133, -9.884, -10.163], [-4.35, -3.869, -10.139], [-4.706, -8.795, -10.15], [-1.676, -8.815, -10.146], [-5.867, -2.799, -10.112], [-1.337, -3.84, -10.016], [-2.828, -2.768, -10.106], [-6.021, -11.824, -9.598], [-2.991, -11.827, -9.592], [-1.594, -5.767, -9.581], [-4.619, -5.77, -9.524], [-6.015, -1.481, -8.827], [-2.99, -1.472, -8.812], [-1.544, -7.64, -8.747], [-4.632, -7.662, -8.718], [-4.555, -11.627, -8.154], [-1.515, -11.634, -8.148], [-6.06, -5.523, -8.11], [-3.032, -5.521, -8.112], [-4.545, -1.268, -7.428], [-1.505, -1.268, -7.426], [-3.053, -7.413, -7.398], [-0.018, -7.418, -7.388], [-4.551, -3.202, -7.176], [-1.513, -3.194, -7.146], [-3.042, -9.345, -7.141], [-0.012, -9.35, -7.12], [-4.564, -10.324, -6.812], [0.005, -4.188, -6.817], [-1.527, -10.333, -6.807], [-3.032, -4.186, -6.814], [-4.561, -7.043, -6.245], [-3.034, -0.918, -6.267], [-1.529, -7.043, -6.248], [0.008, -0.92, -6.269], [-4.557, -10.765, -5.03], [-3.039, -4.62, -5.033], [-1.522, -10.77, -5.026], [0.001, -4.62, -5.034], [-4.557, -7.505, -4.484], [-3.038, -1.377, -4.484], [-1.519, -7.505, -4.484], [0.0, -1.377, -4.484], [-4.557, -2.371, -4.196], [-3.038, -8.498, -4.196], [-1.519, -2.371, -4.196], [0.0, -8.498, -4.196], [-4.557, -4.28, -3.866], [-3.038, -10.408, -3.866], [-1.519, -4.28, -3.866], [0.0, -10.408, -3.866], [-4.557, -6.171, -3.178], [-3.038, -0.043, -3.178], [-1.519, -6.171, -3.178], [0.0, -0.043, -3.178], [-4.557, -10.242, -2.462], [-3.038, -4.115, -2.462], [-1.519, -10.242, -2.462], [0.0, -4.115, -2.462], [-4.557, -12.133, -1.775], [-3.038, -6.005, -1.775], [-1.519, -12.133, -1.775], [0.0, -6.005, -1.775], [-4.557, -1.787, -1.445], [-3.038, -7.915, -1.445], [-1.519, -1.787, -1.445], [0.0, -7.915, -1.445], [-4.557, -8.908, -1.156], [-3.038, -2.78, -1.156], [-1.519, -8.908, -1.156], [0.0, -2.78, -1.156], [-4.557, -5.652, -0.616], [-3.038, -11.78, -0.616], [-1.519, -5.652, -0.616], [0.0, -11.78, -0.616], [-4.557, -9.376, 0.616], [-3.038, -3.248, 0.616], [-1.519, -9.376, 0.616], [0.0, -3.248, 0.616], [-4.557, -6.119, 1.156], [-3.038, -12.247, 1.156], [-1.519, -6.119, 1.156], [0.0, -12.247, 1.156], [-4.557, -0.985, 1.445], [-3.038, -7.113, 1.445], [-1.519, -0.985, 1.445], [0.0, -7.113, 1.445], [-4.557, -2.894, 1.775], [-3.038, -9.022, 1.775], [-1.519, -2.894, 1.775], [0.0, -9.022, 1.775], [-4.557, -4.785, 2.462], [-3.038, -10.913, 2.462], [-1.519, -4.785, 2.462], [0.0, -10.913, 2.462], [-4.557, -8.857, 3.178], [-3.038, -2.729, 3.178], [-1.519, -8.857, 3.178], [0.0, -2.729, 3.178], [-4.557, -10.747, 3.866], [-3.038, -4.619, 3.866], [-1.519, -10.747, 3.866], [0.0, -4.619, 3.866], [-4.557, -0.401, 4.196], [-3.038, -6.529, 4.196], [-1.519, -0.401, 4.196], [0.0, -6.529, 4.196], [-4.557, -7.522, 4.484], [-3.038, -1.394, 4.484], [-1.519, -7.522, 4.484], [0.0, -1.394, 4.484], [-4.555, -4.276, 5.024], [-3.034, -10.391, 5.023], [-1.517, -4.276, 5.024], [0.004, -10.391, 5.023], [-4.55, -8.011, 6.258], [-3.016, -1.854, 6.24], [-1.512, -8.011, 6.258], [0.023, -1.854, 6.24], [-1.51, -4.718, 6.806], [-4.549, -4.718, 6.806], [-3.015, -10.841, 6.802], [-6.053, -10.84, 6.801], [-1.495, -11.814, 7.12], [-4.534, -11.814, 7.12], [0.009, -5.724, 7.115], [-3.029, -5.723, 7.117], [-4.523, -1.487, 7.388], [-1.484, -1.487, 7.388], [0.005, -7.65, 7.422], [-3.033, -7.65, 7.422], [-1.503, -3.372, 8.084], [-4.54, -3.372, 8.084], [-3.019, -9.556, 8.159], [0.02, -9.556, 8.158], [-2.966, -1.245, 8.722], [-6.005, -1.246, 8.723], [-1.525, -7.455, 8.798], [-4.563, -7.455, 8.799], [-2.937, -3.133, 9.532], [-5.974, -3.133, 9.536], [-1.524, -9.369, 9.588], [-4.561, -9.368, 9.588], [-3.103, -5.043, 9.932], [-0.064, -5.043, 9.925], [-1.592, -6.087, 10.041], [-4.631, -6.088, 10.043], [-2.884, -0.157, 10.19], [-5.922, -0.154, 10.189], [-4.414, -11.324, 10.231], [-1.377, -11.324, 10.23], [-1.394, -2.564, 10.551], [-4.429, -2.561, 10.55], [-0.016, -9.035, 10.699], [-3.054, -9.035, 10.7], [-1.711, -6.716, 11.778], [-4.753, -6.715, 11.783], [-2.776, -0.596, 12.049], [-5.815, -0.595, 12.048], [-2.696, -3.675, 12.612], [-5.737, -3.679, 12.59], [-4.247, -2.175, 12.633], [-1.205, -2.178, 12.632], [-3.31, -8.118, 12.535], [-0.273, -8.123, 12.535], [-1.152, -11.265, 12.805], [-4.189, -11.261, 12.802], [-1.111, -5.126, 13.084], [-4.151, -5.12, 13.081], [-2.362, -9.654, 14.327], [-5.401, -9.657, 14.325], [-2.617, -0.503, 14.474], [-5.655, -0.502, 14.472], [-2.378, -6.695, 14.658], [-5.411, -6.693, 14.657], [-5.616, -3.572, 14.734], [-2.576, -3.57, 14.743], [-1.036, -11.205, 16.084], [-4.074, -11.203, 16.081], [-0.796, -8.198, 16.192], [-3.835, -8.196, 16.196], [-1.056, -1.997, 16.172], [-4.101, -1.995, 16.17], [-0.968, -5.102, 16.306], [-4.011, -5.099, 16.307], [-2.412, -6.656, 17.901], [-2.504, -3.547, 17.856], [-2.55, -0.461, 17.787], [-2.442, -9.692, 17.816], [-5.452, -6.656, 17.906], [-5.543, -3.55, 17.855], [-5.586, -0.461, 17.79], [-5.482, -9.693, 17.814], [-0.897, -5.103, 19.538], [-1.007, -2.017, 19.46], [-1.016, -11.227, 19.46], [-0.858, -8.173, 19.518], [-3.942, -5.097, 19.537], [-4.054, -2.013, 19.455], [-4.052, -11.219, 19.46], [-3.895, -8.166, 19.515], [-2.372, -6.646, 21.194], [-2.46, -3.559, 21.106], [-2.547, -0.486, 21.118], [-2.458, -9.698, 21.148], [-5.407, -6.657, 21.19], [-5.502, -3.565, 21.154], [-5.59, -0.474, 21.114], [-5.495, -9.709, 21.153]]}}, {"contact_face": "(110)", "contact_strains_percent": [3.9, -6.8], "area_angstrom2": 55.9, "formula": "Ga49O75Ru18Sc25", "electron_barrier_eV": -0.04, "hole_barrier_eV": 4.23, "interface_energy_J_per_m2": -1.54, "rough_electron_barriers_at_the_semiconductors_upper_and_lower_faces_from_the_field_in_its_middle_eV": [-0.23, 0.15], "k_mesh": [4, 4, 1], "largest_force_eV_per_angstrom": 0.214, "relaxation_settled": true, "thickest_mixed_layer_angstrom": 3.4, "contact_atoms": 43, "contact_atoms_over_3.6_angstrom_from_the_semiconductors": 21, "structure_from_the_learned_potential": {"lattice_angstrom": [[-1.519, 6.128, 0.0], [-9.115, 0.0, 0.0], [4.681, -0.609, 37.763]], "species": ["Sc", "Sc", "Ru", "Ru", "Sc", "Ru", "Ru", "Sc", "Ga", "Ga", "Sc", "Sc", "O", "O", "O", "O", "Sc", "O", "Ga", "O", "Ga", "Sc", "Ga", "Ga", "O", "O", "O", "O", "O", "O", "Ga", "Ga", "Ga", "O", "O", "O", "Ga", "Ga", "Ga", "O", "O", "O", "O", "O", "O", "Ga", "Ga", "Ga", "O", "O", "O", "Ga", "Ga", "Ga", "O", "O", "O", "O", "O", "O", "Ga", "Ga", "Ga", "O", "O", "O", "Ga", "Ga", "Ga", "O", "O", "O", "O", "O", "O", "Ga", "Ga", "Ga", "O", "O", "O", "Ga", "Ga", "Ga", "O", "O", "O", "O", "O", "O", "Ga", "Ga", "Ga", "O", "O", "O", "Ga", "Ga", "Ga", "O", "O", "O", "O", "O", "O", "Ga", "Ga", "Ga", "O", "O", "O", "Ga", "Ga", "Ga", "O", "O", "O", "O", "O", "O", "Ga", "Ga", "Ga", "O", "O", "O", "Ga", "Ga", "Ga", "O", "O", "O", "Sc", "O", "O", "O", "Sc", "Sc", "Sc", "Sc", "Ga", "Ru", "Ru", "Ru", "Sc", "Ru", "Ru", "Sc", "Ru", "Sc", "Sc", "Ru", "Ru", "Ru", "Ru", "Sc", "Sc", "Sc", "Sc", "Ru", "Ru", "Ru", "Ru", "Sc", "Sc", "Sc", "Sc"], "cartesian_positions_angstrom": [[-9.619, 2.774, -15.092], [-4.667, 1.133, -14.99], [-2.962, 3.606, -14.876], [-7.898, 5.077, -14.849], [-5.489, 4.167, -14.87], [-2.191, 0.441, -14.817], [-7.11, 1.935, -14.79], [-10.287, 5.877, -14.792], [-2.537, 2.095, -13.102], [-7.845, 3.461, -13.05], [-3.604, 5.149, -12.521], [-6.28, 1.146, -12.024], [-5.01, 4.029, -11.695], [-7.393, 0.089, -10.833], [-3.114, 6.044, -10.814], [-4.734, 0.173, -10.748], [-6.878, 4.312, -10.678], [-6.084, 2.368, -10.132], [-4.393, 3.25, -10.1], [-2.876, 2.288, -10.068], [-1.002, 3.004, -9.918], [-9.073, 0.272, -9.729], [-3.052, 0.412, -9.605], [-6.073, 0.617, -9.264], [-4.617, 4.656, -8.885], [-1.465, 4.561, -8.854], [-7.559, 4.763, -8.81], [-1.543, 0.58, -8.174], [-4.499, 0.682, -8.127], [-7.606, 0.651, -8.117], [-9.102, 4.83, -7.43], [-6.085, 4.83, -7.422], [-3.024, 4.849, -7.417], [-9.138, 2.895, -7.237], [-6.072, 2.903, -7.202], [-3.027, 2.937, -7.19], [-1.536, 1.9, -6.828], [-7.608, 1.975, -6.792], [-4.538, 1.984, -6.769], [-1.506, 5.202, -6.285], [-7.598, 5.185, -6.273], [-4.56, 5.175, -6.291], [-7.598, 1.496, -5.047], [-4.556, 1.476, -5.038], [-1.522, 1.482, -5.061], [-1.519, 4.751, -4.484], [-7.596, 4.751, -4.484], [-4.557, 4.751, -4.484], [-9.115, 3.757, -4.196], [-6.076, 3.757, -4.196], [-3.038, 3.757, -4.196], [-9.115, 1.848, -3.866], [-6.076, 1.848, -3.866], [-3.038, 1.848, -3.866], [-1.519, 6.085, -3.178], [-7.596, 6.085, -3.178], [-4.557, 6.085, -3.178], [-7.596, 2.013, -2.462], [-4.557, 2.013, -2.462], [-1.519, 2.013, -2.462], [-7.596, 0.123, -1.775], [-4.557, 0.123, -1.775], [-1.519, 0.123, -1.775], [-9.115, 4.341, -1.445], [-6.076, 4.341, -1.445], [-3.038, 4.341, -1.445], [-7.596, 3.348, -1.156], [-4.557, 3.348, -1.156], [-1.519, 3.348, -1.156], [-9.115, 0.476, -0.616], [-6.076, 0.476, -0.616], [-3.038, 0.476, -0.616], [-7.596, 2.88, 0.616], [-4.557, 2.88, 0.616], [-1.519, 2.88, 0.616], [-9.115, 0.008, 1.156], [-6.076, 0.008, 1.156], [-3.038, 0.008, 1.156], [-9.115, 5.143, 1.445], [-6.076, 5.143, 1.445], [-3.038, 5.143, 1.445], [-9.115, 3.233, 1.775], [-6.076, 3.233, 1.775], [-3.038, 3.233, 1.775], [-9.115, 1.343, 2.462], [-6.076, 1.343, 2.462], [-3.038, 1.343, 2.462], [-7.596, 3.399, 3.178], [-4.557, 3.399, 3.178], [-1.519, 3.399, 3.178], [-7.596, 1.509, 3.866], [-4.557, 1.509, 3.866], [-1.519, 1.509, 3.866], [-9.115, 5.727, 4.196], [-6.076, 5.727, 4.196], [-3.038, 5.727, 4.196], [-7.596, 4.734, 4.484], [-4.557, 4.734, 4.484], [-1.519, 4.734, 4.484], [-9.12, 1.888, 5.039], [-6.07, 1.871, 5.047], [-3.039, 1.866, 5.084], [-7.592, 4.303, 6.286], [-4.549, 4.306, 6.304], [-1.531, 4.305, 6.302], [-9.131, 1.379, 6.761], [-6.053, 1.376, 6.781], [-3.044, 1.41, 6.842], [-7.6, 0.44, 7.165], [-4.546, 0.409, 7.231], [-1.524, 0.429, 7.237], [-9.109, 4.663, 7.397], [-6.071, 4.622, 7.419], [-3.052, 4.634, 7.438], [-6.046, 2.735, 8.07], [-9.128, 2.729, 8.084], [-3.051, 2.746, 8.208], [-7.64, 4.792, 8.872], [-1.517, 4.804, 8.884], [-4.524, 4.757, 8.981], [-7.555, 2.822, 9.279], [-1.533, 2.93, 9.448], [-4.547, 2.928, 9.729], [-7.56, 0.981, 9.876], [-1.595, 1.014, 9.989], [-4.555, 1.021, 10.033], [-9.113, 0.064, 10.081], [-7.578, 6.123, 10.197], [-4.613, 6.072, 10.271], [-6.191, 3.257, 10.642], [-9.2, 2.959, 10.706], [-2.886, 3.189, 10.959], [-7.726, 3.521, 11.925], [-1.668, 6.099, 11.962], [-7.615, 5.588, 12.01], [-4.386, 5.819, 12.12], [-1.396, 1.778, 12.157], [-2.809, 4.436, 12.621], [-7.707, 0.065, 13.34], [-5.891, 5.403, 13.551], [-5.107, 2.214, 13.958], [-9.924, 3.505, 14.094], [-7.547, 2.662, 14.085], [-4.532, 0.616, 15.805], [-2.88, 2.855, 15.845], [-5.303, 3.767, 15.849], [-10.235, 5.184, 15.923], [-3.565, 5.965, 15.967], [-9.467, 2.022, 16.022], [-7.765, 4.459, 16.097], [-6.978, 1.343, 16.188], [-8.153, 5.942, 18.311], [-7.395, 2.904, 18.3], [-2.463, 1.361, 18.202], [-3.208, 4.438, 18.196], [-9.128, 0.567, 18.344], [-9.887, 3.628, 18.277], [-4.886, 2.183, 18.261], [-5.659, 5.23, 18.266], [-10.249, 5.162, 20.606], [-9.481, 2.125, 20.614], [-4.538, 0.594, 20.578], [-5.287, 3.717, 20.564], [-3.614, 5.962, 20.538], [-2.818, 2.903, 20.542], [-7.013, 1.374, 20.544], [-7.764, 4.446, 20.594]]}, "structure_relaxed_in_r2scan": {"lattice_angstrom": [[-1.519, 6.128, 0.0], [-9.115, 0.0, 0.0], [4.738, -0.695, 37.716]], "species": ["Sc", "Sc", "Ru", "Ru", "Sc", "Ru", "Ru", "Sc", "Ga", "Ga", "Sc", "Sc", "O", "O", "O", "O", "Sc", "O", "Ga", "O", "Ga", "Sc", "Ga", "Ga", "O", "O", "O", "O", "O", "O", "Ga", "Ga", "Ga", "O", "O", "O", "Ga", "Ga", "Ga", "O", "O", "O", "O", "O", "O", "Ga", "Ga", "Ga", "O", "O", "O", "Ga", "Ga", "Ga", "O", "O", "O", "O", "O", "O", "Ga", "Ga", "Ga", "O", "O", "O", "Ga", "Ga", "Ga", "O", "O", "O", "O", "O", "O", "Ga", "Ga", "Ga", "O", "O", "O", "Ga", "Ga", "Ga", "O", "O", "O", "O", "O", "O", "Ga", "Ga", "Ga", "O", "O", "O", "Ga", "Ga", "Ga", "O", "O", "O", "O", "O", "O", "Ga", "Ga", "Ga", "O", "O", "O", "Ga", "Ga", "Ga", "O", "O", "O", "O", "O", "O", "Ga", "Ga", "Ga", "O", "O", "O", "Ga", "Ga", "Ga", "O", "O", "O", "Sc", "O", "O", "O", "Sc", "Sc", "Sc", "Sc", "Ga", "Ru", "Ru", "Ru", "Sc", "Ru", "Ru", "Sc", "Ru", "Sc", "Sc", "Ru", "Ru", "Ru", "Ru", "Sc", "Sc", "Sc", "Sc", "Ru", "Ru", "Ru", "Ru", "Sc", "Sc", "Sc", "Sc"], "cartesian_positions_angstrom": [[-9.596, 2.839, -15.074], [-4.593, 1.281, -15.028], [-2.979, 3.671, -14.858], [-7.913, 5.235, -14.802], [-5.527, 4.293, -14.993], [-2.193, 0.486, -14.824], [-7.077, 1.96, -14.818], [-10.352, 5.904, -14.907], [-2.487, 2.139, -13.1], [-7.722, 3.52, -13.089], [-3.623, 5.169, -12.532], [-6.278, 0.946, -12.179], [-4.992, 4.085, -11.589], [-7.4, 0.091, -10.795], [-3.124, 6.064, -10.796], [-4.739, 0.136, -10.688], [-6.882, 4.232, -10.661], [-6.078, 2.374, -10.043], [-4.41, 3.244, -10.054], [-2.905, 2.282, -9.956], [-1.067, 3.029, -9.954], [-9.085, 0.31, -9.732], [-3.072, 0.393, -9.62], [-6.086, 0.6, -9.308], [-4.585, 4.662, -8.813], [-1.476, 4.581, -8.827], [-7.564, 4.756, -8.768], [-1.536, 0.59, -8.14], [-4.525, 0.671, -8.088], [-7.6, 0.656, -8.096], [-9.1, 4.843, -7.444], [-6.089, 4.86, -7.413], [-3.024, 4.864, -7.428], [-9.133, 2.914, -7.164], [-6.069, 2.937, -7.113], [-3.027, 2.951, -7.105], [-1.532, 1.908, -6.826], [-7.602, 1.978, -6.797], [-4.542, 1.982, -6.768], [-1.504, 5.212, -6.263], [-7.604, 5.21, -6.244], [-4.558, 5.202, -6.258], [-7.597, 1.511, -5.024], [-4.556, 1.491, -5.011], [-1.52, 1.497, -5.032], [-1.519, 4.751, -4.484], [-7.596, 4.751, -4.484], [-4.557, 4.751, -4.484], [-9.115, 3.757, -4.196], [-6.076, 3.757, -4.196], [-3.038, 3.757, -4.196], [-9.115, 1.848, -3.866], [-6.076, 1.848, -3.866], [-3.038, 1.848, -3.866], [-1.519, 6.085, -3.178], [-7.596, 6.085, -3.178], [-4.557, 6.085, -3.178], [-7.596, 2.013, -2.462], [-4.557, 2.013, -2.462], [-1.519, 2.013, -2.462], [-7.596, 0.123, -1.775], [-4.557, 0.123, -1.775], [-1.519, 0.123, -1.775], [-9.115, 4.341, -1.445], [-6.076, 4.341, -1.445], [-3.038, 4.341, -1.445], [-7.596, 3.348, -1.156], [-4.557, 3.348, -1.156], [-1.519, 3.348, -1.156], [-9.115, 0.476, -0.616], [-6.076, 0.476, -0.616], [-3.038, 0.476, -0.616], [-7.596, 2.88, 0.616], [-4.557, 2.88, 0.616], [-1.519, 2.88, 0.616], [-9.115, 0.008, 1.156], [-6.076, 0.008, 1.156], [-3.038, 0.008, 1.156], [-9.115, 5.143, 1.445], [-6.076, 5.143, 1.445], [-3.038, 5.143, 1.445], [-9.115, 3.233, 1.775], [-6.076, 3.233, 1.775], [-3.038, 3.233, 1.775], [-9.115, 1.343, 2.462], [-6.076, 1.343, 2.462], [-3.038, 1.343, 2.462], [-7.596, 3.399, 3.178], [-4.557, 3.399, 3.178], [-1.519, 3.399, 3.178], [-7.596, 1.509, 3.866], [-4.557, 1.509, 3.866], [-1.519, 1.509, 3.866], [-9.115, 5.727, 4.196], [-6.076, 5.727, 4.196], [-3.038, 5.727, 4.196], [-7.596, 4.734, 4.484], [-4.557, 4.734, 4.484], [-1.519, 4.734, 4.484], [-9.122, 1.867, 5.011], [-6.072, 1.853, 5.019], [-3.04, 1.849, 5.054], [-7.598, 4.296, 6.256], [-4.553, 4.291, 6.281], [-1.534, 4.294, 6.273], [-9.136, 1.378, 6.76], [-6.069, 1.374, 6.782], [-3.051, 1.412, 6.843], [-7.61, 0.412, 7.08], [-4.553, 0.397, 7.157], [-1.533, 0.412, 7.164], [-9.112, 4.646, 7.397], [-6.078, 4.603, 7.425], [-3.056, 4.618, 7.441], [-6.098, 2.735, 8.026], [-9.133, 2.732, 8.039], [-3.033, 2.751, 8.164], [-7.628, 4.804, 8.817], [-1.528, 4.811, 8.85], [-4.541, 4.745, 8.939], [-7.57, 2.824, 9.295], [-1.548, 2.932, 9.449], [-4.539, 2.948, 9.822], [-7.552, 0.961, 9.8], [-1.595, 1.011, 9.94], [-4.542, 1.028, 9.956], [-9.112, 0.07, 10.072], [-7.563, 6.129, 10.166], [-4.605, 6.077, 10.241], [-6.215, 3.26, 10.617], [-9.172, 2.953, 10.627], [-2.898, 3.208, 10.921], [-7.777, 3.53, 11.957], [-1.631, 6.114, 11.927], [-7.573, 5.589, 11.947], [-4.376, 5.777, 12.051], [-1.413, 1.776, 12.181], [-2.76, 4.472, 12.685], [-7.625, 0.11, 13.272], [-5.852, 5.356, 13.521], [-5.041, 2.174, 13.915], [-9.92, 3.477, 14.104], [-7.463, 2.71, 14.082], [-4.486, 0.588, 15.78], [-2.819, 2.784, 15.766], [-5.26, 3.742, 15.805], [-10.234, 5.36, 15.622], [-3.637, 5.847, 15.963], [-9.368, 1.706, 15.822], [-7.736, 4.507, 16.05], [-6.83, 1.419, 16.169], [-8.091, 5.96, 18.259], [-7.349, 2.911, 18.235], [-2.382, 1.357, 18.128], [-3.147, 4.41, 18.136], [-9.055, 0.56, 18.3], [-9.843, 3.616, 18.127], [-4.81, 2.187, 18.237], [-5.62, 5.211, 18.255], [-10.193, 5.165, 20.504], [-9.432, 2.131, 20.52], [-4.482, 0.593, 20.536], [-5.232, 3.7, 20.532], [-3.539, 5.959, 20.474], [-2.77, 2.9, 20.454], [-6.945, 1.38, 20.481], [-7.732, 4.424, 20.49]]}}], "notes_on_the_results": {"notes": ["in cells 1 and 2 one or more of the contact's atoms have at least four O neighbours, as in their oxide, which the mixed layer's thickness can miss; the barrier is that of this reacted interface", "in cell 1 the two interfaces together hold much more O than the semiconductor's formula gives, as the search could add and remove atoms; a real contact with less O to draw on could have another barrier", "at electron barriers under 0.31 eV the Fermi level is inside r²SCAN's own conduction band, whose electrons may hold the barrier up", "in 1 of its 2 cells the two crystals have mixed, so the interface isn't abrupt: the barrier there is that of the mixed layer found, and not of the contact's own crystal and face, and the interface energy includes the heat of that reaction, as far as this thin cell and short search let it go", "the search could add or remove atoms at the chemical potentials given, as if from a reservoir, and the interface energy includes what that gained; had the two crystals been their only source, with pure elements left over, the same cells would give −0.86 J/m², or less if those elements reacted in turn", "the valence edge is the highest level on the k-mesh, without spin–orbit coupling, so the gap and the hole barrier may be a little over this method's converged values"]}, "run_times": ["structure search with the learned potential PET-MAD, 3 runs (167 to 243 atoms): 781 to 849 s each on 16 vCPUs (AMD EPYC, Intel Xeon).", "r²SCAN relaxation, 2 runs (167 to 243 atoms): 450 to 1,408 s each on 16 vCPUs (Intel Xeon).", "r²SCAN single point (243 atoms): 3,010 s on 16 vCPUs (Intel Xeon).", "r²SCAN single point (167 atoms): 202 s on 16 vCPUs (Intel Xeon)."]}